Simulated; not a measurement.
{"formula": "C19H11Cl2CuN3OS2", "space_group": "P-1", "property": "Bader charges", "method": {"name": "r²SCAN+rVV10, with Bader's analysis of the density", "program": "our DFT code", "known_error": "In our tests on over 100 crystals, our DFT code's and VASP's mean charges of an element differed by 0.01 e in the median, and by about 0.3 e at most, in perchlorates, where our DFT code's match a calculation with all the electrons."}, "notes": ["Sites are numbered by element in the order of the structure's list, and are given only where an element's atoms differ by 0.05 e or more.", "A Bader charge is not an oxidation state: in a salt it's usually smaller, and in an alloy it also counts how the atoms share the space.", "Our own script averages the atoms' charges, and gives any maximum of the density on a bond between two like atoms of a non-metal or metalloid to those atoms.", "The remaining notes are on the crystal's structure and ground state.", "r²SCAN binds monovalent Cu in halides too weakly against divalent Cu and the metal, by 0.3 to 0.5 eV for each Cu atom in our tests against measurement. So it makes the real CuCl, CuBr and CuI unstable, and halides with less Cu too stable.", "Without a U, the gap in r²SCAN+rVV10 of a compound with moments on an open d shell can be several times too narrow.", "r²SCAN+rVV10 can choose the wrong magnetic order, or give one to a crystal that really has none."], "caution": "The crystal's structure or ground state is in some doubt; see the notes after the results.", "values": {"mean_charges_e": {"Cu": 1.1, "C": 0.17, "O": -1.16, "N": -1.29, "H": 0.12, "S": 0.4, "Cl": -0.7}, "charges_of_unlike_sites_e": {"C1": 0.59, "C2": 0.39, "C3": -0.04, "C4": 0.51, "C5": -0.03, "C6": 0.03, "C7": -0.04, "C8": 0.38, "C9": 0.56, "C10": -0.27, "C11": -0.01, "C12": 0.53, "C13": 0.04, "C14": -0.25, "C15": 0.0, "C16": 0.0, "C17": -0.01, "C18": 0.44, "C19": 0.43, "H1": 0.07, "H2": 0.12, "H3": 0.08, "H4": 0.11, "H5": 0.07, "H6": 0.18, "H7": 0.15, "H8": 0.13, "H9": 0.15, "H10": 0.07, "H11": 0.16, "Cl1": -0.74, "Cl2": -0.66}, "mean_basin_volumes_Å3": {"Cu": 11.2, "C": 10.2, "O": 14.3, "N": 12.6, "H": 6.0, "S": 24.2, "Cl": 33.4}}, "structure": {"cell": {"a": 7.851, "b": 10.949, "c": 11.181, "alpha": 110.51, "beta": 92.82, "gamma": 89.99}, "sites": [["Cu", "2i", 0.1008, 0.3734, 0.1002], ["C", "2i", 0.0659, 0.4058, 0.73], ["C", "2i", 0.0926, 0.6437, 0.2415], ["C", "2i", 0.09, 0.8804, 0.6628], ["C", "2i", 0.096, 0.8907, 0.0352], ["C", "2i", 0.1334, 0.7522, 0.5982], ["C", "2i", 0.1884, 0.3384, 0.6481], ["C", "2i", 0.2027, 0.9843, 0.6761], ["C", "2i", 0.2262, 0.7304, 0.8887], ["C", "2i", 0.232, 0.5971, 0.7994], ["C", "2i", 0.2427, 0.9558, 0.0307], ["C", "2i", 0.293, 0.7286, 0.5449], ["C", "2i", 0.3322, 0.6182, 0.1373], ["C", "2i", 0.3393, 0.4051, 0.644], ["C", "2i", 0.3424, 0.7496, 0.2015], ["C", "2i", 0.3629, 0.5365, 0.723], ["C", "2i", 0.3625, 0.9632, 0.6247], ["C", "2i", 0.3766, 0.6165, 0.464], ["C", "2i", 0.4032, 0.8349, 0.5605], ["C", "2i", 0.4727, 0.3393, 0.5634], ["O", "2i", 0.4532, 0.2063, 0.5042], ["N", "2i", 0.087, 0.5325, 0.7998], ["N", "2i", 0.0874, 0.7649, 0.9553], ["N", "2i", 0.1916, 0.5596, 0.1599], ["H", "2i", 0.0342, 0.1015, 0.2966], ["H", "2i", -0.0097, 0.9302, 0.0943], ["H", "2i", 0.0436, 0.6738, 0.5895], ["H", "2i", 0.1695, 0.2365, 0.59], ["H", "2i", 0.1672, 0.0836, 0.7291], ["H", "2i", 0.2766, 0.057, 0.0846], ["H", "2i", 0.3299, 0.5165, 0.4266], ["H", "2i", 0.4245, 0.5615, 0.0733], ["H", "2i", 0.4403, 0.8164, 0.1963], ["H", "2i", 0.4479, 0.0428, 0.6305], ["H", "2i", 0.4812, 0.5894, 0.7255], ["S", "2i", 0.1695, 0.8002, 0.2924], ["S", "2i", 0.3734, 0.8542, 0.9227], ["Cl", "2i", 0.2441, 0.2933, 0.2578], ["Cl", "2i", 0.2702, 0.2914, 0.9371]], "relaxed_in": "r²SCAN+rVV10", "starting_structure": "a measured one from the Crystallography Open Database"}, "ground_state": {"method": "r²SCAN+rVV10", "program": "our DFT code", "energy_above_hull_meV_per_atom": 285, "magnetic_order": "antiferromagnetic", "kind_of_order_is_decided_in_this_method": false}, "notes_on_the_results": {"notes": ["The basins leave out 3% of the cell, where the density is under 0.001 electrons per bohr³.", "The remaining notes are on the crystal's structure and ground state.", "Its volume ends 5% smaller than in the measured structure from which it began. The calculation leaves out thermal and zero-point expansion.", "The magnetic order is undecided, since the lowest states are too close to rank with confidence."]}, "run_times": {"this_property": ["Our DFT code, r²SCAN+rVV10 single point with Bader charges (78 atoms, 48 k-points, spin-polarised): 13 min on 16 vCPUs (Intel Xeon)."]}}